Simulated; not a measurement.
{"property": "local vibrational modes of a defect", "host": "bulk 2H-WSe₂", "formula": "WSe2", "defect": "P on a site of Se paired with Ta on a site of W", "symbol": "P_Se–Ta_W", "charge": "0", "space_group_of_the_host": "P6_3/mmc", "series": ["Local modes of P on a site of Se paired with another defect, in bulk 2H-WSe₂", "Local modes of P_Se–Ta_W in bulk 2H-WSe₂, by charge", "Local modes of P_Se–Ta_W(0) across hosts"], "method": "Every value is calculated by DFT, and not measured, in the plane-wave PAW program VASP 6.6.1, and is in the meta-GGA r²SCAN unless it's under another method's name. The cell has 72 sites, on the measured lattice (Schutte et al., Journal of Solid State Chemistry, 1987, doi:10.1016/0022-4596(87)90057-0), with one mean-value k-point, a cutoff of 500 eV and the PAW files P_GW, Se_GW, Ta_sv_GW and W_sv_GW. Each run began with a rough one in PBEsol. The form and spin that it starts from were the lowest at this charge in HSE06, in a search of many sites, shapes and spins in our DFT code, on an earlier build, in which this charge is stable for some Fermi levels. That leaves out states whose carrier spreads into the host's bands. Such a search misses a lower form in about 4% of cases. r²SCAN relaxed that start, and moved the light atom (P#1) by ±0.02 Å along three axes. The other force constants began as the perfect supercell's in r²SCAN, with guessed springs for new bonds. Those that a local mode needs were then calculated, by further moves along it, until at least 95% of it lay along calculated moves. That analysis is by our own code. To compare methods, the screened hybrid HSE06 and the GGAs PBEsol and RPBE were each set to relax the defect in that cell, and to move it there along the highest of those modes, up to three (only the highest of a degenerate set), allowing for a small change in their shape. All keep that one lattice. Each method's own would change its values. There is no dispersion term, spin–orbit coupling, temperature or zero-point expansion of the lattice.", "lab_check": "For modes of heavier atoms, r²SCAN passed a check against 45 measured lines in semiconductors, with none in an oxide. It found no mode for one. Its harmonic values of the rest were 2.0% off on average and 9% at worst, and its changes between defects in one host were 8% off, with the right sign in 269 of the 270 that were over 3%. HSE06 was about 2% off, and PBEsol and RPBE 3 to 4% too low. Over both H and heavier atoms, 45 isotope shifts were 4.6% off. Most of the measured lines were read in abstracts, reviews and tables, and no mode in a gap of the host's bands was among them.", "known_error": "In 95 defects in oxides, nitrides and other crystals with wide gaps, a cell of about twice this size changed local modes by 0.5% on average and 2.6% at most, but for one that relaxed otherwise. A 2×2×2 k-mesh changed those of about 120 defects by 0.2% on average and 3% at most. Harder PAW files at 950 eV changed 115 defects' modes by 0.5% on average and 7% at most. Moving every atom changed three defects' by at most 0.2%. A mode near a band's edge can count as local in one cell and not in another, and one can be missed if it's weakly localised, above all in a gap, or if it lies mostly on a displaced neighbour. Under 1,000 cm⁻¹ HSE06's values, which come from its forces, are now and then rough. ", "definitions": "A local mode here lies outside the perfect crystal's phonon bands (over 1% above their top, or in a gap and 2.5% clear of them), and has at least 30% of its kinetic energy on the light atoms and their neighbours. The defect's other atoms may have modes of their own, which are given apart, and only where they were calculated and lie over 2% above the bands. The point group is that of the atoms within about 3 Å of the defect, to 0.05 Å. Modes that it makes degenerate are given as one, at their mean, since the cell's shape and its k-points can split them, and can lower the point group too. Wavenumbers are harmonic unless they're called anharmonic, and are for each element's commonest isotope. Whether a mode shows in infrared absorption or Raman scattering isn't calculated. A light atom's force constants and own wavenumbers are with every other atom held, along its three principal axes, and aren't lines of a spectrum. Its quartiles are those of the wavenumbers among which its kinetic energy along that axis is shared once all atoms move. Inside the host's bands these are rough, since they rest mostly on the perfect crystal's force constants, and are no sharp lines. A small v is a vacancy.", "structure_in_r²SCAN": {"shape": "One Ta lies on a 6-fold site of W, with 1 P at 2.42 Å, 5 Se at 2.55 to 2.59 Å and 1 W at 3.27 Å. One P lies on a 3-fold site of Se, with 2 W at 2.37 to 2.38 Å and 1 Ta at 2.42 Å. Those two atoms are 2.42 Å apart.", "point_group": "Cs", "atoms_Å": {"P#1": "0.000 0.000 0.000", "W#2": "1.615 -0.925 -1.467", "W#3": "-1.609 -0.940 -1.477", "Ta#4": "0.013 1.931 -1.464"}, "largest_force_left_eV/Å": 0.006}, "electrons_in_r²SCAN": {"net_spin_μB": 0, "least_gap_within_one_spin_at_the_k_point_eV": 0.37, "energies_of_other_net_spins_above_it_unrelaxed_eV": {"2 μB": 0.26}}, "top_of_the_host's_phonon_bands_in_r²SCAN": "313 cm⁻¹, from the force constants of a perfect cell of 120 sites. Those lack the long-range field of the longest longitudinal optical waves, which may lie higher, or in a gap. Without that field a gap among the optical bands can also close, and a mode in it then isn't listed.", "local_modes": [{"r²SCAN_wavenumber_cm⁻¹": 376, "degeneracy": 1, "lies": "20% above the host's phonon bands", "shares_of_its_kinetic_energy": {"P#1": 0.88, "W#2": 0.07, "W#3": 0.03}, "moves_for_a_longest_of_1": {"P#1": "-0.27 0.81 0.52", "W#2": "0.07 -0.06 -0.07", "W#3": "-0.03 -0.05 -0.05"}, "changes_of_bonds_with_those_moves": {"P#1–W#2": 0.94, "P#1–W#3": 0.53, "P#1–Ta#4": -0.36}, "direction_of_P#1's_move": "58° from the c axis", "by_method_cm⁻¹": {"r²SCAN": 376, "HSE06": 383, "PBEsol": 365, "RPBE": 364}, "methods'_range_as_%_of_their_mean": 5.3}, {"r²SCAN_wavenumber_cm⁻¹": 363, "degeneracy": 1, "lies": "16% above the host's phonon bands", "shares_of_its_kinetic_energy": {"P#1": 0.88, "W#3": 0.07, "W#2": 0.03}, "moves_for_a_longest_of_1": {"P#1": "0.96 0.28 0.05", "W#2": "-0.06 0.02 0.04", "W#3": "-0.08 -0.05 -0.06"}, "changes_of_bonds_with_those_moves": {"P#1–W#2": -0.59, "P#1–W#3": 0.9, "P#1–Ta#4": -0.22}, "direction_of_P#1's_move": "87° from the c axis", "by_method_cm⁻¹": {"r²SCAN": 363, "HSE06": 366, "PBEsol": 352, "RPBE": 351}, "methods'_range_as_%_of_their_mean": 4.2}, {"r²SCAN_wavenumber_cm⁻¹": 352, "degeneracy": 1, "lies": "12% above the host's phonon bands", "motion": "It mainly stretches Ta#4–P#1.", "shares_of_its_kinetic_energy": {"P#1": 0.84, "Ta#4": 0.09, "W#3": 0.03}, "moves_for_a_longest_of_1": {"P#1": "0.11 -0.54 0.83", "W#3": "-0.06 0.00 -0.04", "Ta#4": "0.00 0.11 -0.08"}, "changes_of_bonds_with_those_moves": {"P#1–W#2": 0.28, "P#1–W#3": 0.45, "P#1–Ta#4": 1.07}, "direction_of_P#1's_move": "33° from the c axis", "by_method_cm⁻¹": {"r²SCAN": 352, "HSE06": 348, "PBEsol": 344, "RPBE": 339}, "methods'_range_as_%_of_their_mean": 3.6}], "light_atoms_in_r²SCAN": [{"atom": "P#1", "neighbours_Å": {"W#2": 2.37, "W#3": 2.377, "Ta#4": 2.423}, "principal_axes": [{"axis": "-0.29 0.86 0.42", "force_constant_eV/Å²": 14.6, "own_wavenumber_cm⁻¹": 358, "quartiles_cm⁻¹": [380, 380, 380]}, {"axis": "0.95 0.30 0.03", "force_constant_eV/Å²": 13.6, "own_wavenumber_cm⁻¹": 345, "quartiles_cm⁻¹": [360, 360, 360]}, {"axis": "0.10 -0.41 0.91", "force_constant_eV/Å²": 12.3, "own_wavenumber_cm⁻¹": 328, "quartiles_cm⁻¹": [350, 350, 350]}]}], "bonds_by_method_Å": {"mean from P#1 to W#2 and W#3": {"r²SCAN": 2.374, "HSE06": 2.363, "PBEsol": 2.38, "RPBE": 2.39}}, "host_crystal": {"primitive_cell_Å": ["3.2820 0.0000 0.0000", "-1.6410 2.8423 0.0000", "0.0000 0.0000 12.9600"], "supercell_matrices": {"72 sites": [[-2, 2, 0], [-4, -2, 0], [1, 0, 1]]}}, "run_times": ["r²SCAN relaxation, force constants and local modes, in VASP, in the small cell (72 atoms): 2,046 s on 16 vCPUs (AMD EPYC).", "HSE06 relaxation and displacements, in VASP, in the small cell (72 atoms): 5,092 s on 32 vCPUs (AMD EPYC).", "PBEsol relaxation and displacements, in VASP, in the small cell (72 atoms): 866 s on 16 vCPUs (AMD EPYC).", "RPBE relaxation and displacements, in VASP, in the small cell (72 atoms): 823 s on 16 vCPUs (AMD EPYC).", "r²SCAN single point at another spin, in VASP, in the small cell (72 atoms): 268 s on 32 vCPUs (Intel Xeon)."]}